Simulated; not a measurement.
{"formula": "TiRh", "space_group": "P4/mmm", "property": "sound speeds, the Debye temperature, and rough estimates of the thermal conductivity", "method": {"name": "Christoffel's equation for sound, starting from the crystal as relaxed in optB86b-vdW", "program": "VASP 6.6.1", "run_in": "optB86b-vdW", "by_quantity": ["Debye temperature, longitudinal speed of sound, transverse speed of sound: optB86b-vdW, from the elastic constants"], "in_general": "The elastic constants, from strained cells in the ground state's own method, give the speeds and the Debye temperature. Cahill's model gives the conductivity of a glass, and Slack's formula a rough one for the crystal, with no scattering calculated and the anharmonicity guessed from Poisson's ratio. In our test on 51 measured crystals, with r²SCAN's elastic constants, Slack's was typically off by a factor of 2.6, either way. The ground state's own program gives the stresses. Our own scripts fit the elastic constants to them, and apply the published formulas."}, "values": {"longitudinal_sound_speed_of_a_polycrystal_in_km/s": 5.63, "shear_sound_speed_of_a_polycrystal_in_km/s": 2.45, "Debye_mean_of_the_sound_speeds_in_km/s": 2.76, "highest_sound_speed_in_any_direction_in_km/s": 5.71, "lowest_sound_speed_in_any_direction_in_km/s": 2.34, "acoustic_impedance_of_a_polycrystal_in_MRayl": 48.1, "Debye_temperature_from_the_elastic_constants_in_K": 336, "least_lattice_thermal_conductivity_at_300_K_by_Cahill's_model_in_W/(m_K)": 0.86, "lattice_thermal_conductivity_at_300_K_by_Slack's_formula_in_W/(m_K)": null}, "structure": {"cell": {"a": 2.94, "c": 3.393}, "sites": [["Ti", "1a", 0, 0, 0], ["Rh", "1d", 0.5, 0.5, 0.5]], "relaxed_in": "optB86b-vdW", "starting_structure": "a calculated one from the Materials Project"}, "notes_on_the_results": {"notes": ["Sound, from the elastic constants by VASP's optB86b-vdW: in a polycrystal 5.63 km/s lengthwise and 2.45 in shear, from a bulk modulus of 202 GPa, a shear modulus of 51.2 GPa and a density of 8.54 g/cm³. Its acoustic impedance is 48.1 MRayl.", "The three waves' speeds in km/s are 5.71, 2.43 and 2.35 along a; 5.63, 2.43 and 2.43 along c. Over all directions they range from 2.34 to 5.71.", "Debye temperature: 336 K, from a mean speed of 2.76 km/s, which is over the single crystal's directions and weights the slowest waves most.", "Cahill's model gives 0.86 W/(m K) at 300 K for the conductivity that its lattice would have as a glass, which is roughly the least that it could have.", "In optB86b-vdW it is a metal, whose electrons carry and scatter heat, so Slack's estimate is left out."]}, "run_times": {"this_calculation": ["The learned potential PET-OMat, finite-difference Hessian to precondition DFT's relaxation, 4 runs (2 atoms): 1 s each on 4 vCPUs (AMD EPYC), summing to 4 s.", "VASP, optB86b-vdW relaxation in a fixed cell for the elastic constants, 4 runs (2 atoms, 18,816 k-points, 1 step): 3.8 to 36 min each on 16 vCPUs, summing to 69 min.", "Together these used 19 vCPU-hours."]}}